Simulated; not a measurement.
{"formula": "ScAl2", "space_group": "Fd-3m", "property": "relaxed structure and formation energy", "method": {"name": "r²SCAN", "program": "dft", "known_error": "On alloys and other crystals with few anions or none in our tests, it missed measured formation enthalpies by 0.05 eV per atom and volumes by 1.5% on average."}, "notes": ["A learned potential took the relaxation's first steps, and DFT finished it. No distortion of lower symmetry was looked for, except any that an order of spins or orbitals brings, so the crystal may be unstable against one.", "The hull is built from a list of measured and predicted phases of these elements, in the same method. Most of those were relaxed by a learned potential and then loosely by DFT, which in a few left the potential's cell as it was.", "In our tests the cohesive energies of 22 transition metals missed by 0.4 eV per atom on average, and a compound carries its elements' errors in proportion.", "The states at the Fermi level are averaged over about 0.1 eV.", "The formation energy is relative to hcp Sc (ferromagnetic in r²SCAN, unlike the real metal; the moments lower it by about 40 meV per atom) and fcc Al."], "structure": {"origin_choice": 2, "cell": {"a": 7.556}, "sites": [["Sc", "8a", 0.125, 0.125, 0.125], ["Al", "16d", 0.5, 0.5, 0.5]], "relaxed_in": "r²SCAN", "before_relaxation": {"source": "a calculated one from the Materials Project", "space_group": "Fd-3m", "origin_choice": 2, "cell": {"a": 7.555}, "sites": [["Sc", "8a", 0.125, 0.125, 0.125], ["Al", "16d", 0.5, 0.5, 0.5]]}}, "values": {"formation_energy_eV_per_atom": -0.53, "energy_above_hull_meV_per_atom": 0, "cohesive_energy_eV_per_atom": 4.27, "band_gap_eV": 0.0, "states_at_fermi_level_per_eV_per_atom": 0.57, "unenhanced_sommerfeld_coefficient_mJ_per_K2_per_mol_of_atoms": 1.34, "density_g_per_cm3": 3.05, "volume_Å3_per_atom": 17.98, "magnetic_order": "none", "dimensions_of_bonding": 3, "is_polar": false, "nearest_neighbours_Å": {"Al–Al": 2.67, "Sc–Al": 3.13}, "neighbours": {"Sc": "12 Al at 3.13 Å and 4 Sc at 3.27 Å", "Al": "6 Al at 2.67 Å and 6 Sc at 3.13 Å [icosahedron]"}, "lowest_mixture_of_other_formulas": [{"formula": "ScAl3", "space_group": "Pm-3m", "share_of_atoms": 0.667, "formation_energy_eV_per_atom": -0.481, "structure_is_from": "the Materials Project"}, {"formula": "ScAl", "space_group": "Pbam", "share_of_atoms": 0.333, "formation_energy_eV_per_atom": -0.479, "structure_is_from": "OQMD"}], "energy_above_that_mixture_meV_per_atom": -50}, "measured": ["The measured melting point is 1693 K, from an assessed phase diagram (assessed by the Alloy Phase Diagram Program).", "Measured: band gap 0 eV (C15 (Cu2Mg type), a metal, no gap).", "Measured: density 3.017 g/cm³ (X-ray density).", "Measured: formation enthalpy -141.6 kJ/mol (reaction calorimetry)."], "notes_on_the_results": {"notes": ["Learned potentials relaxed some other structures of this formula and put them higher, and DFT didn't calculate them, so one may still be lower. The nearest are in space groups P6/mmm and Cmmm, and are estimated to lie about 30 and 65 meV per atom higher.", "The relaxed crystal is itself among the listed phases, one from the Materials Project, and the Materials Project or the COD lists a sample in its space group.", "No lower state came from starting with parallel or opposed spins."]}, "run_times": {"relaxation_and_ground_state": ["r²SCAN single point, 11 runs: from 1 s (6 atoms, 8×8×8 k-mesh, light settings) to 20 s (12 atoms, 256 k-points, spin-polarised, light settings) on 4 vCPUs, summing to 79 s.", "r²SCAN single point (12 atoms, 216 k-points, spin-polarised, light settings): 4 s on one H100 GPU.", "r²SCAN relaxation (6 atoms, 7×7×7 k-mesh, 4 steps): 6 s on 4 vCPUs (Intel Xeon 6975P-C).", "r²SCAN single point with band energies (6 atoms, 432 k-points, bands at 72 k-points): 4 s on 4 vCPUs (Intel Xeon Platinum 8488C).", "Together these used 5.9 vCPU-minutes and 4 s of an H100."]}}